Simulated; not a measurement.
{"formula": "Ba2LaInSe5", "space_group": "Cmc2_1", "property": "orbital make-up of the electronic states", "method": {"name": "r²SCAN+rVV10, with Löwdin's projections of the states", "program": "our DFT code", "known_error": "In our tests on 61 crystals, our DFT code and VASP agreed within 0.05 eV on a centre and 1 point on a share nine times in ten, but another choice of orbitals often changes a share by 10 to 60% of itself, and typically moves a centre by 0.1 eV, or by 0.3 for an early metal's d and 0.7 for a metal's p."}, "notes": ["Our DFT code projects the states on free atoms' orbitals, made orthogonal by Löwdin's method, and our own script averages over energy, so counts and shares are approximate.", "A shell's centre is the mean energy of the middle 80% of its filled states, over all its element's atoms, and its marks are the means around their 10% and 90% points. Its count includes its share of the bonds, so a formally empty shell has one too.", "Energies are from the valence-band top, and states are counted down to −12 eV, or −17 for Ba 5p, La 5d, In 5s, In 5p and Se 4p. A shell may have gaps between its marks, so its centre is a mean and needn't be a level. Weight in a distant band can pull a mark far out, and the centre too.", "The shares of the highest filled and the lowest empty state are means over any states that are degenerate with them. Those within 0.3 eV can differ, since a flatter band nearby can outweigh that state.", "The rest of the states lies in shells that aren't named, such as most elements' outer s, or in no orbital, as between the atoms. Most metals' empty p shells aren't projected on, so their neighbours' counts and shares take in part of that weight.", "The empty d shell of Ba is projected on for the shares, and not for the counts.", "The d shells of Ba and La are wide enough to take in part of the neighbours' states, so their weight in the filled states can be too high.", "The f shell of La is empty in the free atom, so its count is mixed in from other states, and its weight in the filled states depends much on the projection.", "These states are calculated without spin–orbit coupling, which would split Ba 5p, In 5p and Se 4p.", "The remaining notes are on the crystal's structure and ground state.", "The gap in r²SCAN+rVV10 is typically 20 to 30% too narrow, by our tests."], "structure": {"cell": {"a": 4.371, "b": 19.093, "c": 13.319}, "sites": [["Ba", "4a", 0, 0.1147, 0], ["Ba", "4a", 0, 0.1285, 0.3655], ["La", "4a", 0, 0.2103, 0.6643], ["In", "4a", 0, 0.4501, 0.2454], ["Se", "4a", 0, 0.0451, 0.6343], ["Se", "4a", 0, 0.291, 0.015], ["Se", "4a", 0, 0.3175, 0.3191], ["Se", "4a", 0, 0.3615, 0.6805], ["Se", "4a", 0, 0.4945, 0.9179]], "relaxed_in": "r²SCAN+rVV10", "starting_structure": "a calculated one from the Alexandria database"}, "values": {"filled_shells": {"Ba 5p": {"electrons_per_atom": 6.0, "centre_eV": -12.1, "lower_mark_eV": -12.6, "upper_mark_eV": -11.0}, "La 5d": {"electrons_per_atom": 1.8, "centre_eV": null, "lower_mark_eV": null, "upper_mark_eV": -0.8}, "La 4f": {"electrons_per_atom": 0.2, "centre_eV": -0.81, "lower_mark_eV": -3.3, "upper_mark_eV": -0.3}, "In 5s": {"electrons_per_atom": 1.0, "centre_eV": -5.7, "lower_mark_eV": -12.2, "upper_mark_eV": -3.9}, "In 5p": {"electrons_per_atom": 1.6, "centre_eV": null, "lower_mark_eV": null, "upper_mark_eV": -1.5}, "Se 4p": {"electrons_per_atom": 4.9, "centre_eV": -1.39, "lower_mark_eV": -3.2, "upper_mark_eV": -0.4}}, "shares_within_0.3_eV_of_the_valence_band_top_percent": {"Se 4p": 89, "Ba 5d": 3, "La 4f": 3, "La 5d": 2, "In 5p": 1, "the rest": 3}, "shares_within_0.3_eV_of_the_conduction_band_bottom_percent": {"In 5s": 37, "Se 4p": 29, "In 5p": 10, "Ba 5d": 5, "La 5d": 2, "La 4f": 1, "the rest": 16}, "shares_of_the_highest_filled_state_percent": {"Se 4p": 91, "La 4f": 4, "Ba 5d": 2, "La 5d": 1, "the rest": 2}, "shares_of_the_lowest_empty_state_percent": {"In 5s": 38, "Se 4p": 24, "In 5p": 9, "Ba 5d": 6, "La 5d": 2, "the rest": 20}}, "ground_state": {"method": "r²SCAN+rVV10", "program": "our DFT code", "energy_above_hull_meV_per_atom": 3, "magnetic_order": "none"}, "notes_on_the_results": {"notes": ["Part of La 5d lies far down, among the s bands, which pull its lower mark down to −10.9 eV, and can pull its centre too, which comes out at −2.52 eV, so neither is given as a value.", "Part of In 5p lies far down, among the s bands, which pull its lower mark down to −12.5 eV, and can pull its centre too, which comes out at −4.95 eV, so neither is given as a value.", "The highest energy at which Ba 5p holds most of the states is −11.89 eV, with no empty range between that and the next filled states."]}, "run_times": {"this_property": ["Our DFT code, r²SCAN+rVV10 single point with density of states, 2 runs (18 atoms, 108 k-points, 845-point k-mesh for the density of states): 2.9 to 3.4 min each on 16 vCPUs (AMD EPYC).", "Of these, the runs added for the analysis of the shells (methods run: r²SCAN+rVV10) used 47 vCPU-minutes.", "Of these, the runs added for the analysis of the band edges (methods run: r²SCAN+rVV10) used 54 vCPU-minutes.", "A calculation may also rest on runs that weren't added for it."]}}